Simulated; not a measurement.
{"formula": "Y2Mg", "space_group": "Pnma", "property": "electric field gradients and quadrupole couplings", "method": {"name": "r²SCAN", "program": "dft", "known_error": "In our tests on 74 crystals, none a known magnet or with a U, 83 quadrupole couplings lay typically 10% from the measured ones, but small ones can be far off, and in four salts with nearly degenerate d orbitals Fe's Mössbauer splittings were mostly 1.6 to 3 times too large."}, "notes": ["The gradients are for atoms at rest. Vzz is the tensor's principal value of largest size. A coupling is the size of eQVzz/h, for the isotope's tabulated quadrupole moment Q (Stone, IAEA, INDC(NDS)-0833, 2021). A site's number counts its element's sites in the structure's order.", "The gradients are those of the magnetic state, whose order, uneven filling of the orbitals or slight distortion can give a site a gradient or an asymmetry that the structure's symmetry forbids. Where it makes a site's atoms differ, the largest is given. An NQR line leaves out the hyperfine field of that order, which would split it."], "caution": "Some of these results are doubtful; see the notes after them.", "values": {"sites": {"Y1": {"Vzz_1e21_V_per_m2": -1.69, "asymmetry": 0.18}, "Y2": {"Vzz_1e21_V_per_m2": 0.47, "asymmetry": 0.54}, "Mg": {"Vzz_1e21_V_per_m2": 0.62, "asymmetry": 0.47, "Vzz_axis": "at 34° to its shortest bond (to Y)", "isotope": "25Mg", "quadrupole_coupling_size_MHz": 2.97, "highest_NQR_line_MHz": 0.856}}}, "structure": {"cell": {"a": 6.8, "b": 5.388, "c": 9.778}, "sites": [["Y", "4c", 0.0308, 0.25, 0.2113], ["Y", "4c", 0.1784, 0.25, 0.5671], ["Mg", "4c", 0.2, 0.25, 0.8977]], "relaxed_in": "r²SCAN", "starting_structure": "a calculated one from the Open Quantum Materials Database"}, "ground_state": {"method": "r²SCAN", "program": "dft", "energy_above_hull_meV_per_atom": 41, "magnetic_order": "ferromagnetic", "kind_of_order_is_decided_in_this_method": false}, "notes_on_the_results": {"notes": ["At Y1 and Y2, a coarser mesh of k-points may change the gradient by up to a quarter, or by 0.04 × 10²¹ V/m² where it is small.", "The remaining notes are on the crystal's structure and ground state.", "Another structure of this formula, one from the Materials Project in space group Cmcm, lies 32 meV per atom below the crystal.", "The magnetic order is undecided, since a rougher run with opposed spins, which are slight within the atomic spheres, ended near or below parallel spins and wasn't followed up. DFT often gives a metal weak moments that the real one lacks, so this one's may not be real."]}, "run_times": {"this_property": ["r²SCAN single point with electric field gradients, 2 runs (12 atoms, spin-polarised): 79 s (240 k-points) and 2.0 min (540 k-points) on 16 vCPUs (Intel Xeon)."]}}